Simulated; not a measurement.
{"title": "The binding of F–S pairs in Mo", "host": {"structure": "body-centred cubic", "space_group": "Im-3m (229)", "sites_in_the_supercell": 108, "its_shortest_side_Å": 13.4}, "method": "Plane-wave PAW DFT in VASP 6.6.1, at 0 K and with no zero-point energy, in one periodic supercell of the ideal crystal. The learned potential PET-MAD proposed starts, and r²SCAN relaxed them. PBEsol and RPBE are single points on those structures, scaled to each one's own volume, and might themselves prefer others. All three share r²SCAN's corrections for a denser k-mesh and for elastic images. Relaxations were at a fixed lattice, at 420 eV on a 2×2×2 Γ-centred mesh. The pairs' began shaken, and any symmetry that they nearly ended with was then made exact. The guests' values are from final single points at 500 eV, on a 3×3×3 Γ-centred mesh, with Gaussian smearing of 0.2 eV extrapolated to none. The denser mesh is 5×5×5 Γ-centred, with r²SCAN's density held, so VASP warns of its stress and forces, which aren't used. The potential relaxed 65 placings of the pair, and r²SCAN 5 of those: the nearest few, and the potential's lowest. So a lower form, or a bound one further apart, can have been missed. Of the forms that the potential's lowest led to, 1 lay over 0.12 eV above r²SCAN's lowest at the relaxations' settings, and went no further. Sites are compared without the correction for images, with a replaced atom going to the bulk. No run with a guest had spin.", "definitions": "A binding energy is the total energy of the two lone guests' cells, less that of the pair's cell and the perfect one, so it's positive where they attract. It's corrected for each cell's elastic energy with its periodic images, by point dipoles in an anisotropic continuum, from r²SCAN's stresses and stiffness in all three methods. Each guest is on the site that r²SCAN found lowest for it alone, of those listed as tried, and may shift in a pair. Only the lowest place of each sort is given, and another, such as a second kind of void, can lie within 0.03 eV. The host lacks only the atoms that the guests replace. No further vacancy, antisite or third guest takes part, and nothing precipitates, though any of those may lie far lower. Spins are collinear, with no spin–orbit coupling. A relaxation volume is that by which the free crystal would swell, and a moment is that in the atom's own sphere. A guest's neighbours are the host's atoms up to 0.35 Å beyond its nearest. A lone guest's offset of under 0.1 Å from its site may only be left from a shaken start.", "lab_check": "Pairs of two substitutional guests narrowly missed one of our marks against measurements. For five first-neighbour pairs of In in Cu and Ag, measured by perturbed angular correlation (tabulated by Baumvol et al., Phys. Rev. B 22, 5115), r²SCAN's mean error is 0.032 eV, or 29% of their mean binding, where the mark was 30%. But its mean error in their differences is 78% of the mean difference, where the mark was 70%. The sign is right in those five, and in five of six others of In in Ag (measured by Sternik and Królas). The sixth, In–Mn, attracts in the lab, while r²SCAN finds next to no binding. No other host, and no non-metal guest, was checked.", "known_errors": "The cell's size is probably the largest error. Going from 108 to 256 atoms moved r²SCAN's binding energy of the closest pair by 0.004 eV (2%) for Al–Al in Cu and 0.005 (10%) for Cu–Cu in Al, but by 0.08 (48%) for Ti–O in Al, whose greatest fell by 0.06 (60%). So one of under about 0.1 eV may be the cell's, even where the methods agree. Relaxing at the coarser settings can leave 0.02 eV, which is 20% of a weak binding of 0.1 eV. In five cases, denser meshes moved r²SCAN's by up to 0.024 eV (at most 14% of a case's largest), and the other two methods', with the shared correction, by up to 0.04 (at most 42%). In two, a higher cutoff with harder datasets moved them by up to 0.008 eV (5%). Those tests moved a lone guest's relaxation volume by up to 1.3 Å³ (20%). A harder search with the same potential, from another seed, found no lower pair in 6 of 6 cases. All these tests were in Al or Cu, but for one of the self-consistent mesh in Mo. Halving the smearing moves a binding energy by 0.005 eV on average (5% of a weak one), and by up to 0.025. No second code has repeated these values.", "host's_volume_per_atom_Å³": {"r²SCAN": 15.7, "PBEsol": 15.36, "RPBE": 16.04}, "lone_guests_in_r²SCAN": {"F": {"site": "off-centre in a vacancy of Mo", "other_sites_tried_eV_above_it": {"between the sites": 0.39}, "neighbours_Å": "1 Mo at 2.18, 4 Mo at 2.34", "off_its_site_Å": 1.05, "Bader_charge": -0.79, "relaxation_volume_Å³": -1.5, "principal_elastic_dipoles_eV": [-3.2, -2.1, -2.1]}, "S": {"site": "in place of Mo", "other_sites_tried_eV_above_it": {"between the sites": 2.58}, "neighbours_Å": "4 Mo at 2.60, 4 Mo at 2.85", "off_its_site_Å": 0.2, "Bader_charge": -1.04, "relaxation_volume_Å³": -2.4, "principal_elastic_dipoles_eV": [-4.3, -4.1, -4.1]}}, "pairs": [{"distance_Å": 2.6, "binding_energy_eV": {"r²SCAN": 0.938, "PBEsol": 0.772, "RPBE": 0.893}, "of_which_the_corrections_eV": {"for_images": -0.002, "to_the_densest_mesh": -0.039}, "r²SCAN": {"their_sites'_distance_Å": 3.15, "shared_neighbours": 0, "change_in_relaxation_volume_Å³": 3.3, "host's_largest_move_Å": 0.1, "F": {"neighbours_Å": "4 Mo at 2.29", "off_its_site_Å": 1.32, "Bader_charge": -0.8}, "S": {"neighbours_Å": "4 Mo at 2.39, 1 Mo at 2.49", "off_its_site_Å": 0.77, "Bader_charge": -1.01}}}, {"distance_Å": 2.67, "binding_energy_eV": {"r²SCAN": 1.281, "PBEsol": 1.109, "RPBE": 1.119}, "of_which_the_corrections_eV": {"for_images": 0.003, "to_the_densest_mesh": -0.025}, "r²SCAN": {"their_sites'_distance_Å": 2.73, "shared_neighbours": 0, "change_in_relaxation_volume_Å³": 0.8, "host's_largest_move_Å": 0.12, "F": {"neighbours_Å": "1 Mo at 2.16, 1 Mo at 2.25, 2 Mo at 2.29", "off_its_site_Å": 1.12, "Bader_charge": -0.78}, "S": {"neighbours_Å": "1 Mo at 2.43, 1 Mo at 2.49, 2 Mo at 2.68, 2 Mo at 2.77", "off_its_site_Å": 0.36, "Bader_charge": -1.01}}}, {"distance_Å": 5.0, "binding_energy_eV": {"r²SCAN": -0.008, "PBEsol": -0.016, "RPBE": -0.032}, "of_which_the_corrections_eV": {"for_images": 0.002, "to_the_densest_mesh": -0.014}, "r²SCAN": {"their_sites'_distance_Å": 4.46, "shared_neighbours": 0, "change_in_relaxation_volume_Å³": 0.2, "host's_largest_move_Å": 0.08, "F": {"neighbours_Å": "1 Mo at 2.18, 4 Mo at 2.33", "off_its_site_Å": 1.05, "Bader_charge": -0.79}, "S": {"neighbours_Å": "2 Mo at 2.53, 2 Mo at 2.60, 2 Mo at 2.87", "off_its_site_Å": 0.33, "Bader_charge": -1.03}}}], "greatest_binding_energy_of_these_eV": {"r²SCAN": 1.281, "PBEsol": 1.109, "RPBE": 1.119}, "the_methods'_agreement": {"r²SCAN's_lowest_form_within_0.15_Å_of_the_closest": "attracts in r²SCAN, PBEsol and RPBE", "each_method's_lowest_form": "attracts in r²SCAN, PBEsol and RPBE", "methods_that_prefer_another_form_than_r²SCAN's_by_over_0.02_eV": "none"}, "pairing_constant": {"about": "The number of pairs over the product of the lone guests' numbers, all three counted per host atom, in a dilute solution at equilibrium. It's summed over the listed forms that bind, each by its number of orientations, and has no vibrational or magnetic entropy, so it's good only to an order of magnitude at best. It's less sure where a lone guest rattles on its site, as F does in Cu, whose 24 orientations could as well count as one. The guests may not move fast enough to reach it.", "log10_at_100_°C": {"r²SCAN": 17.1, "PBEsol": 14.8, "RPBE": 14.9}, "log10_at_400_°C": {"r²SCAN": 9.4, "PBEsol": 8.1, "RPBE": 8.2}}, "atoms_near_r²SCAN's_lowest_pair_Å": "F 0.00 0.00 0.00; S -0.36 1.87 -1.87; Mo -2.16 0.03 -0.03; Mo -0.40 -1.56 1.56; Mo -0.42 1.61 1.57; Mo -0.42 -1.57 -1.61; Mo 1.13 3.22 -3.22; Mo -2.02 3.19 -3.19; Mo 1.12 3.19 -0.07; Mo 1.12 0.07 -3.19; Mo -2.02 3.18 -0.07; Mo -2.02 0.07 -3.18; Mo -0.46 1.61 -4.82; Mo -0.46 4.82 -1.61; Mo 2.71 1.60 -1.60; Mo -3.65 1.60 -1.60; Mo 1.15 -3.13 -0.04; Mo 1.15 0.04 3.13", "doubts": ["Each guest replaces an atom of its own. The two weren't tried in place of a single atom, which may be lower.", "Some of these results are doubtful; see the notes after them."], "notes_on_the_results": {"doubts": ["Alone, F is in effect an interstitial bound to a vacancy, so part of a binding may be to the vacancy."]}, "run_times": ["a reference's energy against its size, by r²SCAN in VASP (1 atoms): 62 s on 32 vCPUs (AMD EPYC).", "a reference's energy against its size, by PBEsol in VASP (1 atoms): 46 s on 32 vCPUs (AMD EPYC).", "a reference's energy against its size, by RPBE in VASP (1 atoms): 48 s on 32 vCPUs (AMD EPYC).", "a relaxation by r²SCAN at the quick settings, in VASP, 14 runs (108 to 109 atoms): 2,053 to 10,760 s each on 32 vCPUs (AMD EPYC, Intel Xeon).", "the strained host, for its stiffness, by r²SCAN in VASP, 6 runs (1 atoms): 311 to 1,766 s each on 32 vCPUs (AMD EPYC).", "tests of the perfect cell for a distortion and a moment, by r²SCAN in VASP (108 atoms): 12,443 s on 32 vCPUs (AMD EPYC).", "a single point by r²SCAN at the final settings, and on a denser mesh with its density held, in VASP, 9 runs (108 to 109 atoms): 3,736 to 13,498 s each on 32 vCPUs (AMD EPYC, Intel Xeon).", "a search with the learned potential PET-MAD, 9 runs: 54 to 193 s each on 8 vCPUs (AMD EPYC, Intel Xeon).", "a single point by PBEsol at the final settings, in VASP, 6 runs (108 atoms): 833 to 2,864 s each on 32 vCPUs (AMD EPYC, Intel Xeon).", "a single point by RPBE at the final settings, in VASP, 6 runs (108 atoms): 1,161 to 2,967 s each on 32 vCPUs (AMD EPYC, Intel Xeon)."]}